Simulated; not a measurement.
{"material": "amorphous Si₀.₈Ti₀.₂O₁.₂₂N₀.₅₂ on 4H-SiC", "family": "amorphous insulators on GaN and silicon carbide", "design": {"channel": "4H-SiC", "host": "Si", "guest": "Ti", "share": 0.2, "nitrogen": 0.3}, "what": "one periodic stack of amorphous Si₀.₈Ti₀.₂O₁.₂₂N₀.₅₂ and 4H-SiC(0001), with two interfaces", "formula": "Ti8C120H24N24O56Si152", "method": "Quenched from the melt with the learned potential PET-MAD, and partly relaxed in r²SCAN with the channel's inner planes held. The barriers use this stack's line-up, HSE06 edges for the channel, and dielectric-dependent PBE0 edges for the vibrating glass. The channel is two mirrored halves, whose backs are capped with hydrogen and face each other across a gap.", "check_against_measurements": {"summary": "Barriers for holes were compared with 18 photoemission values from three groups, mostly of simple oxides on GaN. A change of insulator within one group's values was 0.63 eV off, against 1.03 eV for predicting no change, but among the metal oxides alone it was hardly better than predicting no change. Barriers for electrons failed the same check (1.6 eV off, no better than no change), and oxynitrides, the interface's own dipole and the other properties are unchecked.", "properties": {"barrier for holes": {"bar": "missed, with an error in a change of 0.63 eV, where 0.5 was allowed and predicting no change gives 1.03", "least_change_taken_as_resolved": "0.65 eV"}}, "failed": {"barrier for electrons": "an error in a change of 1.63 eV, against a bar of 0.50 and 1.60 for predicting no change"}}, "known_limit": "Against 12 measured cases on GaN and SiC, ten of this method's conduction edges were within about 0.8 eV, as often high as low. MgO's was about 3 eV too low, and that of an oxide of Al and Ti 1.5 eV too high. So a change in the barrier for electrons between insulators was no better than predicting none.", "caveats": ["By our own rule, a cell is partly crystallised if its cations' strongest Bragg peak is over half a perfect crystal's. Glassy ones have 0.15 to 0.4 of it, and some lie between.", "The hybrid's gaps of these glasses can miss those of real films by about 2 eV either way. Silica's is 9.9 eV against a measured 8.9 (Afanas'ev and Stesmans, 2000), and MgO's barriers on GaN are 2.3 eV for holes and 0.1 for electrons, against a measured 1.2 and 2.8 (Supardan and colleagues, 2019)."], "against_photoemission": "This very pair wasn't compared. In the check's SiO₂ on 4H-SiC, the insulator's conduction edge over the channel's valence edge is 0.13 eV above one group's measured value, and the barrier for holes is 0.88 eV above one group's measured value. Nitrogen moves the valence edge, and this design may miss by another amount.", "quench_ps": 13.8, "partly_crystallised": false, "strongest_bragg_peak_of_the_cations": 0.261, "barriers_ev": {"electrons": 1.249, "holes": 1.052}, "r2scan_gap_at_one_k_point_ev": 2.068, "largest_force_left_ev_angstrom": 0.119, "structure_from_learned_potential": {"lattice_angstrom": [[9.228, 5.328, 0.0], [-9.228, 5.328, 0.0], [0.0, 0.0, 44.559]], "sites_fractional": [["Si", 0.0068, 0.5041, 0.6146], ["Si", 0.1703, 0.8496, 0.6143], ["Si", 0.0039, 0.0084, 0.6134], ["Si", 0.1799, 0.3434, 0.6164], ["Si", 0.3334, 0.6757, 0.6143], ["Si", 0.3444, 0.1744, 0.6157], ["Si", 0.5067, 0.5038, 0.6146], ["Si", 0.6631, 0.8336, 0.6164], ["Si", 0.507, 0.013, 0.6142], ["Si", 0.6745, 0.341, 0.6125], ["Si", 0.8459, 0.6772, 0.6176], ["Si", 0.8404, 0.1741, 0.6154], ["C", 0.1689, 0.676, 0.6017], ["C", 0.34, 0.0084, 0.6002], ["C", 0.1757, 0.1752, 0.6019], ["C", 0.3404, 0.5108, 0.6016], ["C", 0.5008, 0.8402, 0.6018], ["C", 0.5053, 0.339, 0.5997], ["C", 0.6726, 0.6717, 0.6025], ["C", 0.8318, 0.0023, 0.6021], ["C", 0.6749, 0.1732, 0.5999], ["C", 0.8415, 0.5074, 0.6016], ["C", 0.0038, 0.8424, 0.5992], ["C", 0.009, 0.3383, 0.6011], ["Si", 0.1668, 0.6683, 0.5585], ["Si", 0.3341, 0.0017, 0.5582], ["Si", 0.1687, 0.1682, 0.5589], ["Si", 0.3341, 0.5018, 0.5586], ["Si", 0.4998, 0.8342, 0.5586], ["Si", 0.5004, 0.3339, 0.558], ["Si", 0.6683, 0.6678, 0.5593], ["Si", 0.8324, 0.9997, 0.5589], ["Si", 0.6682, 0.1675, 0.558], ["Si", 0.8349, 0.5017, 0.5588], ["Si", 0.0002, 0.8345, 0.5581], ["Si", 0.0014, 0.3337, 0.5587], ["C", 0.1667, 0.5, 0.5445], ["C", 0.3333, 0.8333, 0.5445], ["C", 0.1667, 1.0, 0.5445], ["C", 0.3333, 0.3333, 0.5445], ["C", 0.5, 0.6667, 0.5445], ["C", 0.5, 0.1667, 0.5445], ["C", 0.6667, 0.5, 0.5445], ["C", 0.8333, 0.8333, 0.5445], ["C", 0.6667, 1.0, 0.5445], ["C", 0.8333, 0.3333, 0.5445], ["C", 0.0, 0.6667, 0.5445], ["C", 0.0, 0.1667, 0.5445], ["Si", 0.1667, 0.5, 0.502], ["Si", 0.3333, 0.8333, 0.502], ["Si", 0.1667, 1.0, 0.502], ["Si", 0.3333, 0.3333, 0.502], ["Si", 0.5, 0.6667, 0.502], ["Si", 0.5, 0.1667, 0.502], ["Si", 0.6667, 0.5, 0.502], ["Si", 0.8333, 0.8333, 0.502], ["Si", 0.6667, 1.0, 0.502], ["Si", 0.8333, 0.3333, 0.502], ["Si", 0.0, 0.6667, 0.502], ["Si", 0.0, 0.1667, 0.502], ["C", 0.1667, 0.6667, 0.4878], ["C", 0.3333, 0.0, 0.4878], ["C", 0.1667, 0.1667, 0.4878], ["C", 0.3333, 0.5, 0.4878], ["C", 0.5, 0.8333, 0.4878], ["C", 0.5, 0.3333, 0.4878], ["C", 0.6667, 0.6667, 0.4878], ["C", 0.8333, 0.0, 0.4878], ["C", 0.6667, 0.1667, 0.4878], ["C", 0.8333, 0.5, 0.4878], ["C", 0.0, 0.8333, 0.4878], ["C", 0.0, 0.3333, 0.4878], ["Si", 0.1667, 0.6667, 0.4455], ["Si", 0.3333, 0.0, 0.4455], ["Si", 0.1667, 0.1667, 0.4455], ["Si", 0.3333, 0.5, 0.4455], ["Si", 0.5, 0.8333, 0.4455], ["Si", 0.5, 0.3333, 0.4455], ["Si", 0.6667, 0.6667, 0.4455], ["Si", 0.8333, 0.0, 0.4455], ["Si", 0.6667, 0.1667, 0.4455], ["Si", 0.8333, 0.5, 0.4455], ["Si", 0.0, 0.8333, 0.4455], ["Si", 0.0, 0.3333, 0.4455], ["C", 1.0, 0.5, 0.4315], ["C", 0.1667, 0.8333, 0.4315], ["C", 0.0, 0.0, 0.4315], ["C", 0.1667, 0.3333, 0.4315], ["C", 0.3333, 0.6667, 0.4315], ["C", 0.3333, 0.1667, 0.4315], ["C", 0.5, 0.5, 0.4315], ["C", 0.6667, 0.8333, 0.4315], ["C", 0.5, 1.0, 0.4315], ["C", 0.6667, 0.3333, 0.4315], ["C", 0.8333, 0.6667, 0.4315], ["C", 0.8333, 0.1667, 0.4315], ["Si", 1.0, 0.5, 0.389], ["Si", 0.1667, 0.8333, 0.389], ["Si", 0.0, 0.0, 0.389], ["Si", 0.1667, 0.3333, 0.389], ["Si", 0.3333, 0.6667, 0.389], ["Si", 0.3333, 0.1667, 0.389], ["Si", 0.5, 0.5, 0.389], ["Si", 0.6667, 0.8333, 0.389], ["Si", 0.5, 1.0, 0.389], ["Si", 0.6667, 0.3333, 0.389], ["Si", 0.8333, 0.6667, 0.389], ["Si", 0.8333, 0.1667, 0.389], ["C", 0.1667, 0.6667, 0.3748], ["C", 0.3333, 0.0, 0.3748], ["C", 0.1667, 0.1667, 0.3748], ["C", 0.3333, 0.5, 0.3748], ["C", 0.5, 0.8333, 0.3748], ["C", 0.5, 0.3333, 0.3748], ["C", 0.6667, 0.6667, 0.3748], ["C", 0.8333, 0.0, 0.3748], ["C", 0.6667, 0.1667, 0.3748], ["C", 0.8333, 0.5, 0.3748], ["C", 0.0, 0.8333, 0.3748], ["C", 0.0, 0.3333, 0.3748], ["H", 0.1667, 0.6667, 0.3508], ["H", 0.3333, 0.0, 0.3508], ["H", 0.1667, 0.1667, 0.3508], ["H", 0.3333, 0.5, 0.3508], ["H", 0.5, 0.8333, 0.3508], ["H", 0.5, 0.3333, 0.3508], ["H", 0.6667, 0.6667, 0.3508], ["H", 0.8333, 0.0, 0.3508], ["H", 0.6667, 0.1667, 0.3508], ["H", 0.8333, 0.5, 0.3508], ["H", 0.0, 0.8333, 0.3508], ["H", 0.0, 0.3333, 0.3508], ["Si", 0.9991, 0.505, 0.9983], ["Si", 0.1607, 0.8341, 0.0013], ["Si", 0.9986, 0.001, 0.001], ["Si", 0.1701, 0.3323, 0.9976], ["Si", 0.3223, 0.6563, 0.0006], ["Si", 0.3268, 0.1633, 0.0001], ["Si", 0.498, 0.5001, 0.0008], ["Si", 0.6607, 0.8304, 0.0018], ["Si", 0.4869, 0.9936, 0.9992], ["Si", 0.6621, 0.3319, 0.0013], ["Si", 0.8294, 0.6691, 0.0017], ["Si", 0.8179, 0.1549, 0.9981], ["C", 0.1631, 0.6668, 0.0147], ["C", 0.3288, 0.9991, 0.0146], ["C", 0.1633, 0.167, 0.0147], ["C", 0.3299, 0.4961, 0.0147], ["C", 0.493, 0.829, 0.0133], ["C", 0.4949, 0.3312, 0.014], ["C", 0.6624, 0.6658, 0.0152], ["C", 0.8284, 0.997, 0.0139], ["C", 0.6582, 0.1616, 0.0137], ["C", 0.8315, 0.5006, 0.0136], ["C", 0.9956, 0.8331, 0.0156], ["C", 0.9948, 0.3296, 0.0095], ["Si", 0.166, 0.6665, 0.0567], ["Si", 0.3331, 0.0002, 0.0568], ["Si", 0.1664, 0.1672, 0.0566], ["Si", 0.3324, 0.4987, 0.0567], ["Si", 0.4986, 0.8326, 0.0565], ["Si", 0.4986, 0.3327, 0.0565], ["Si", 0.666, 0.6667, 0.0573], ["Si", 0.8327, 0.9998, 0.0566], ["Si", 0.6651, 0.1655, 0.0563], ["Si", 0.8338, 0.5004, 0.0564], ["Si", 0.9995, 0.8334, 0.0572], ["Si", 0.9991, 0.3324, 0.055], ["C", 0.1667, 0.5, 0.0705], ["C", 0.3333, 0.8333, 0.0705], ["C", 0.1667, 1.0, 0.0705], ["C", 0.3333, 0.3333, 0.0705], ["C", 0.5, 0.6667, 0.0705], ["C", 0.5, 0.1667, 0.0705], ["C", 0.6667, 0.5, 0.0705], ["C", 0.8333, 0.8333, 0.0705], ["C", 0.6667, 1.0, 0.0705], ["C", 0.8333, 0.3333, 0.0705], ["C", 0.0, 0.6667, 0.0705], ["C", 0.0, 0.1667, 0.0705], ["Si", 0.1667, 0.5, 0.113], ["Si", 0.3333, 0.8333, 0.113], ["Si", 0.1667, 1.0, 0.113], ["Si", 0.3333, 0.3333, 0.113], ["Si", 0.5, 0.6667, 0.113], ["Si", 0.5, 0.1667, 0.113], ["Si", 0.6667, 0.5, 0.113], ["Si", 0.8333, 0.8333, 0.113], ["Si", 0.6667, 1.0, 0.113], ["Si", 0.8333, 0.3333, 0.113], ["Si", 0.0, 0.6667, 0.113], ["Si", 0.0, 0.1667, 0.113], ["C", 0.1667, 0.6667, 0.1272], ["C", 0.3333, 0.0, 0.1272], ["C", 0.1667, 0.1667, 0.1272], ["C", 0.3333, 0.5, 0.1272], ["C", 0.5, 0.8333, 0.1272], ["C", 0.5, 0.3333, 0.1272], ["C", 0.6667, 0.6667, 0.1272], ["C", 0.8333, 0.0, 0.1272], ["C", 0.6667, 0.1667, 0.1272], ["C", 0.8333, 0.5, 0.1272], ["C", 0.0, 0.8333, 0.1272], ["C", 0.0, 0.3333, 0.1272], ["Si", 0.1667, 0.6667, 0.1695], ["Si", 0.3333, 0.0, 0.1695], ["Si", 0.1667, 0.1667, 0.1695], ["Si", 0.3333, 0.5, 0.1695], ["Si", 0.5, 0.8333, 0.1695], ["Si", 0.5, 0.3333, 0.1695], ["Si", 0.6667, 0.6667, 0.1695], ["Si", 0.8333, 0.0, 0.1695], ["Si", 0.6667, 0.1667, 0.1695], ["Si", 0.8333, 0.5, 0.1695], ["Si", 0.0, 0.8333, 0.1695], ["Si", 0.0, 0.3333, 0.1695], ["C", 1.0, 0.5, 0.1835], ["C", 0.1667, 0.8333, 0.1835], ["C", 0.0, 0.0, 0.1835], ["C", 0.1667, 0.3333, 0.1835], ["C", 0.3333, 0.6667, 0.1835], ["C", 0.3333, 0.1667, 0.1835], ["C", 0.5, 0.5, 0.1835], ["C", 0.6667, 0.8333, 0.1835], ["C", 0.5, 1.0, 0.1835], ["C", 0.6667, 0.3333, 0.1835], ["C", 0.8333, 0.6667, 0.1835], ["C", 0.8333, 0.1667, 0.1835], ["Si", 1.0, 0.5, 0.226], ["Si", 0.1667, 0.8333, 0.226], ["Si", 0.0, 0.0, 0.226], ["Si", 0.1667, 0.3333, 0.226], ["Si", 0.3333, 0.6667, 0.226], ["Si", 0.3333, 0.1667, 0.226], ["Si", 0.5, 0.5, 0.226], ["Si", 0.6667, 0.8333, 0.226], ["Si", 0.5, 1.0, 0.226], ["Si", 0.6667, 0.3333, 0.226], ["Si", 0.8333, 0.6667, 0.226], ["Si", 0.8333, 0.1667, 0.226], ["C", 0.1667, 0.6667, 0.2402], ["C", 0.3333, 0.0, 0.2402], ["C", 0.1667, 0.1667, 0.2402], ["C", 0.3333, 0.5, 0.2402], ["C", 0.5, 0.8333, 0.2402], ["C", 0.5, 0.3333, 0.2402], ["C", 0.6667, 0.6667, 0.2402], ["C", 0.8333, 0.0, 0.2402], ["C", 0.6667, 0.1667, 0.2402], ["C", 0.8333, 0.5, 0.2402], ["C", 0.0, 0.8333, 0.2402], ["C", 0.0, 0.3333, 0.2402], ["H", 0.1667, 0.6667, 0.2642], ["H", 0.3333, 0.0, 0.2642], ["H", 0.1667, 0.1667, 0.2642], ["H", 0.3333, 0.5, 0.2642], ["H", 0.5, 0.8333, 0.2642], ["H", 0.5, 0.3333, 0.2642], ["H", 0.6667, 0.6667, 0.2642], ["H", 0.8333, 0.0, 0.2642], ["H", 0.6667, 0.1667, 0.2642], ["H", 0.8333, 0.5, 0.2642], ["H", 0.0, 0.8333, 0.2642], ["H", 0.0, 0.3333, 0.2642], ["N", 0.8836, 0.7054, 0.6541], ["O", 0.8757, 0.4123, 0.7162], ["O", 0.4085, 0.5854, 0.916], ["N", 0.7868, 0.5997, 0.7945], ["O", 0.7641, 0.1021, 0.9628], ["O", 0.8285, 0.084, 0.8693], ["Si", 0.8958, 0.1279, 0.7414], ["N", 0.1498, 0.8458, 0.9632], ["N", 0.1113, 0.4708, 0.9112], ["N", 0.0134, 0.0048, 0.9624], ["Si", 0.5452, 0.7455, 0.826], ["N", 0.8008, 0.6676, 0.8559], ["Si", 0.8393, 0.6809, 0.8914], ["O", 0.4641, 0.1322, 0.8068], ["N", 0.9872, 0.3085, 0.7549], ["Si", 0.7032, 0.3783, 0.7153], ["Si", 0.5682, 0.9437, 0.7314], ["O", 0.6183, 0.8154, 0.6527], ["Si", 0.956, 0.4259, 0.8969], ["Si", 0.8302, 0.0205, 0.8063], ["Si", 0.1636, 0.5872, 0.9388], ["O", 0.3398, 0.3353, 0.7048], ["O", 0.5573, 0.5975, 0.817], ["N", 0.0147, 0.1658, 0.711], ["O", 0.4349, 0.3709, 0.7912], ["O", 0.7257, 0.5192, 0.6977], ["N", 0.2064, 0.3588, 0.6554], ["N", 0.913, 0.6554, 0.7451], ["O", 0.1705, 0.8844, 0.6501], ["Si", 0.49, 0.6299, 0.735], ["O", 0.9172, 0.9519, 0.8232], ["O", 0.016, 0.5346, 0.9618], ["O", 0.3808, 0.1847, 0.6526], ["N", 0.9836, 0.8217, 0.9112], ["O", 0.2888, 0.613, 0.965], ["O", 0.6367, 0.6353, 0.7457], ["Si", 0.6231, 0.9704, 0.9459], ["Si", 0.7049, 0.5618, 0.8282], ["Si", 0.5402, 0.2157, 0.839], ["O", 0.6556, 0.3934, 0.7491], ["O", 0.2533, 0.7466, 0.9234], ["O", 0.338, 0.8557, 0.7876], ["Si", 0.2987, 0.898, 0.9395], ["O", 0.5441, 0.0502, 0.7535], ["Ti", 0.9897, 0.6602, 0.7861], ["N", 0.1495, 0.6005, 0.7603], ["O", 0.5006, 0.8929, 0.6972], ["O", 0.4822, 0.4777, 0.8705], ["Si", 0.3834, 0.49, 0.7955], ["Si", 0.5305, 0.191, 0.665], ["O", 0.4965, 0.4875, 0.6511], ["Si", 0.0652, 0.9496, 0.8277], ["Ti", 0.9217, 0.6674, 0.703], ["Si", 0.5254, 0.6287, 0.8884], ["O", 0.1689, 0.2015, 0.7607], ["O", 0.8814, 0.5465, 0.903], ["Si", 0.6665, 0.6754, 0.9475], ["Si", 0.1339, 0.9686, 0.8967], ["O", 0.2173, 0.403, 0.8078], ["N", 0.4498, 0.6115, 0.6969], ["Si", 0.1521, 0.5854, 0.6774], ["Ti", 0.7373, 0.3927, 0.9281], ["O", 0.2864, 0.9901, 0.9114], ["Si", 0.018, 0.8719, 0.664], ["Ti", 0.0214, 0.2699, 0.677], ["Ti", 0.6361, 0.9683, 0.8679], ["Ti", 0.0359, 0.3787, 0.7973], ["Si", 0.168, 0.1533, 0.9464], ["N", 0.8897, 0.2011, 0.8151], ["O", 0.6489, 0.8244, 0.9619], ["O", 0.1099, 0.6861, 0.6956], ["O", 0.5988, 0.3424, 0.9018], ["N", 0.5239, 0.7486, 0.8637], ["O", 0.6627, 0.3349, 0.9653], ["O", 0.3111, 0.0607, 0.7605], ["N", 0.2051, 0.3254, 0.9589], ["O", 0.8591, 0.1846, 0.652], ["O", 0.8194, 0.2942, 0.9165], ["Si", 0.4562, 0.3309, 0.8868], ["O", 0.0332, 0.4979, 0.6512], ["O", 0.613, 0.9504, 0.9109], ["O", 0.8651, 0.0226, 0.7702], ["O", 0.5153, 0.0413, 0.6508], ["O", 0.1317, 0.1087, 0.9111], ["O", 0.1904, 0.1103, 0.818], ["O", 0.5798, 0.2238, 0.6999], ["O", 0.3928, 0.6609, 0.8017], ["O", 0.9253, 0.3753, 0.8624], ["O", 0.9841, 0.5075, 0.8084], ["O", 0.6669, 0.329, 0.6488], ["Ti", 0.2934, 0.1851, 0.7856], ["O", 0.3653, 0.3256, 0.9167], ["Si", 0.9916, 0.8386, 0.9492], ["Si", 0.3263, 0.7144, 0.7711], ["N", 0.4669, 0.965, 0.9598], ["O", 0.0038, 0.868, 0.6999], ["O", 0.3584, 0.5029, 0.7562], ["O", 0.7394, 0.0429, 0.7242], ["N", 0.4793, 0.7759, 0.7481], ["Si", 0.3722, 0.4429, 0.6765], ["Si", 0.7369, 0.5687, 0.7584], ["Si", 0.3634, 0.448, 0.9389], ["O", 0.6383, 0.388, 0.8337], ["O", 0.3083, 0.1494, 0.9634], ["O", 0.0097, 0.011, 0.6503], ["N", 0.8265, 0.6986, 0.9631], ["N", 0.6558, 0.9178, 0.8184], ["N", 0.1322, 0.4555, 0.7034], ["Si", 0.8243, 0.2141, 0.8492], ["O", 0.411, 0.2034, 0.862], ["N", 0.6378, 0.1425, 0.8528], ["Ti", 0.1904, 0.3111, 0.73], ["O", 0.115, 0.9438, 0.8616], ["Si", 0.4869, 0.7626, 0.6766], ["Si", 0.4202, 0.0233, 0.7776], ["Si", 0.035, 0.4657, 0.7347], ["N", 0.5153, 0.5261, 0.9624], ["N", 0.6832, 0.6699, 0.9098], ["O", 0.3222, 0.685, 0.6559], ["O", 0.0724, 0.8285, 0.8072]]}, "structure_after_r2scan": {"lattice_angstrom": [[9.228, 5.328, 0.0], [-9.228, 5.328, 0.0], [0.0, 0.0, 44.559]], "sites_fractional": [["Si", 0.0057, 0.5026, 0.6144], ["Si", 0.1704, 0.8467, 0.6143], ["Si", 0.0045, 0.0072, 0.6136], ["Si", 0.1792, 0.3408, 0.6158], ["Si", 0.3325, 0.6722, 0.6146], ["Si", 0.3447, 0.1717, 0.6156], ["Si", 0.5061, 0.5013, 0.6142], ["Si", 0.6616, 0.8304, 0.6165], ["Si", 0.5065, 0.0096, 0.6142], ["Si", 0.6738, 0.3386, 0.6127], ["Si", 0.8446, 0.6768, 0.6177], ["Si", 0.8402, 0.1721, 0.6156], ["C", 0.169, 0.6741, 0.6017], ["C", 0.3397, 0.0057, 0.6001], ["C", 0.1754, 0.1727, 0.6016], ["C", 0.3402, 0.5089, 0.6013], ["C", 0.5, 0.8376, 0.6018], ["C", 0.5052, 0.3372, 0.5996], ["C", 0.6716, 0.6699, 0.6023], ["C", 0.8318, 0.0, 0.6024], ["C", 0.6748, 0.1712, 0.6], ["C", 0.8403, 0.5063, 0.6017], ["C", 0.004, 0.8412, 0.5994], ["C", 0.008, 0.3367, 0.601], ["Si", 0.1671, 0.6682, 0.5586], ["Si", 0.3341, 0.0012, 0.5583], ["Si", 0.1687, 0.1676, 0.5588], ["Si", 0.3341, 0.5016, 0.5586], ["Si", 0.4995, 0.8338, 0.5587], ["Si", 0.5005, 0.3336, 0.558], ["Si", 0.6682, 0.6674, 0.5593], ["Si", 0.8322, 0.9991, 0.5591], ["Si", 0.6683, 0.1672, 0.5582], ["Si", 0.8346, 0.5015, 0.5589], ["Si", 0.0002, 0.8344, 0.5582], ["Si", 0.0012, 0.3333, 0.5587], ["C", 0.1667, 0.5, 0.5445], ["C", 0.3333, 0.8333, 0.5445], ["C", 0.1667, 1.0, 0.5445], ["C", 0.3333, 0.3333, 0.5445], ["C", 0.5, 0.6667, 0.5445], ["C", 0.5, 0.1667, 0.5445], ["C", 0.6667, 0.5, 0.5445], ["C", 0.8333, 0.8333, 0.5445], ["C", 0.6667, 1.0, 0.5445], ["C", 0.8333, 0.3333, 0.5445], ["C", 0.0, 0.6667, 0.5445], ["C", 0.0, 0.1667, 0.5445], ["Si", 0.1667, 0.5, 0.502], ["Si", 0.3333, 0.8333, 0.502], ["Si", 0.1667, 1.0, 0.502], ["Si", 0.3333, 0.3333, 0.502], ["Si", 0.5, 0.6667, 0.502], ["Si", 0.5, 0.1667, 0.502], ["Si", 0.6667, 0.5, 0.502], ["Si", 0.8333, 0.8333, 0.502], ["Si", 0.6667, 1.0, 0.502], ["Si", 0.8333, 0.3333, 0.502], ["Si", 0.0, 0.6667, 0.502], ["Si", 0.0, 0.1667, 0.502], ["C", 0.1667, 0.6667, 0.4878], ["C", 0.3333, 0.0, 0.4878], ["C", 0.1667, 0.1667, 0.4878], ["C", 0.3333, 0.5, 0.4878], ["C", 0.5, 0.8333, 0.4878], ["C", 0.5, 0.3333, 0.4878], ["C", 0.6667, 0.6667, 0.4878], ["C", 0.8333, 0.0, 0.4878], ["C", 0.6667, 0.1667, 0.4878], ["C", 0.8333, 0.5, 0.4878], ["C", 0.0, 0.8333, 0.4878], ["C", 0.0, 0.3333, 0.4878], ["Si", 0.1667, 0.6667, 0.4455], ["Si", 0.3333, 0.0, 0.4455], ["Si", 0.1667, 0.1667, 0.4455], ["Si", 0.3333, 0.5, 0.4455], ["Si", 0.5, 0.8333, 0.4455], ["Si", 0.5, 0.3333, 0.4455], ["Si", 0.6667, 0.6667, 0.4455], ["Si", 0.8333, 0.0, 0.4455], ["Si", 0.6667, 0.1667, 0.4455], ["Si", 0.8333, 0.5, 0.4455], ["Si", 0.0, 0.8333, 0.4455], ["Si", 0.0, 0.3333, 0.4455], ["C", 1.0, 0.5, 0.4315], ["C", 0.1667, 0.8333, 0.4315], ["C", 0.0, 0.0, 0.4315], ["C", 0.1667, 0.3333, 0.4315], ["C", 0.3333, 0.6667, 0.4315], ["C", 0.3333, 0.1667, 0.4315], ["C", 0.5, 0.5, 0.4315], ["C", 0.6667, 0.8333, 0.4315], ["C", 0.5, 1.0, 0.4315], ["C", 0.6667, 0.3333, 0.4315], ["C", 0.8333, 0.6667, 0.4315], ["C", 0.8333, 0.1667, 0.4315], ["Si", 1.0, 0.5, 0.389], ["Si", 0.1667, 0.8333, 0.389], ["Si", 0.0, 0.0, 0.389], ["Si", 0.1667, 0.3333, 0.389], ["Si", 0.3333, 0.6667, 0.389], ["Si", 0.3333, 0.1667, 0.389], ["Si", 0.5, 0.5, 0.389], ["Si", 0.6667, 0.8333, 0.389], ["Si", 0.5, 1.0, 0.389], ["Si", 0.6667, 0.3333, 0.389], ["Si", 0.8333, 0.6667, 0.389], ["Si", 0.8333, 0.1667, 0.389], ["C", 0.1667, 0.6667, 0.3748], ["C", 0.3333, 0.0, 0.3748], ["C", 0.1667, 0.1667, 0.3748], ["C", 0.3333, 0.5, 0.3748], ["C", 0.5, 0.8333, 0.3748], ["C", 0.5, 0.3333, 0.3748], ["C", 0.6667, 0.6667, 0.3748], ["C", 0.8333, 0.0, 0.3748], ["C", 0.6667, 0.1667, 0.3748], ["C", 0.8333, 0.5, 0.3748], ["C", 0.0, 0.8333, 0.3748], ["C", 0.0, 0.3333, 0.3748], ["H", 0.1667, 0.6667, 0.3508], ["H", 0.3333, 0.0, 0.3508], ["H", 0.1667, 0.1667, 0.3508], ["H", 0.3333, 0.5, 0.3508], ["H", 0.5, 0.8333, 0.3508], ["H", 0.5, 0.3333, 0.3508], ["H", 0.6667, 0.6667, 0.3508], ["H", 0.8333, 0.0, 0.3508], ["H", 0.6667, 0.1667, 0.3508], ["H", 0.8333, 0.5, 0.3508], ["H", 0.0, 0.8333, 0.3508], ["H", 0.0, 0.3333, 0.3508], ["Si", 0.9981, 0.5007, 0.9982], ["Si", 0.1595, 0.8299, 0.0012], ["Si", 0.9974, 0.9974, 0.0007], ["Si", 0.1688, 0.3282, 0.9975], ["Si", 0.3212, 0.6523, 0.0005], ["Si", 0.3258, 0.1593, 0.0001], ["Si", 0.4967, 0.4961, 0.0009], ["Si", 0.6595, 0.8266, 0.0016], ["Si", 0.486, 0.9901, 0.999], ["Si", 0.6611, 0.3283, 0.0011], ["Si", 0.8282, 0.6654, 0.0017], ["Si", 0.8158, 0.1508, 0.998], ["C", 0.1622, 0.6633, 0.0147], ["C", 0.3277, 0.9955, 0.0146], ["C", 0.1623, 0.1635, 0.0147], ["C", 0.329, 0.4928, 0.0148], ["C", 0.4921, 0.8257, 0.0133], ["C", 0.4939, 0.3278, 0.014], ["C", 0.6612, 0.6627, 0.0153], ["C", 0.8276, 0.9938, 0.0138], ["C", 0.6572, 0.1588, 0.0137], ["C", 0.8305, 0.4973, 0.0136], ["C", 0.9946, 0.8298, 0.0155], ["C", 0.9933, 0.3258, 0.0093], ["Si", 0.1658, 0.666, 0.0566], ["Si", 0.3329, 0.9995, 0.0566], ["Si", 0.1661, 0.1666, 0.0565], ["Si", 0.3322, 0.498, 0.0566], ["Si", 0.4983, 0.8318, 0.0563], ["Si", 0.4983, 0.332, 0.0564], ["Si", 0.6657, 0.6662, 0.0572], ["Si", 0.8326, 0.9991, 0.0564], ["Si", 0.6647, 0.1649, 0.0562], ["Si", 0.8337, 0.4999, 0.0562], ["Si", 0.9994, 0.8329, 0.0571], ["Si", 0.9987, 0.3315, 0.0548], ["C", 0.1667, 0.5, 0.0705], ["C", 0.3333, 0.8333, 0.0705], ["C", 0.1667, 1.0, 0.0705], ["C", 0.3333, 0.3333, 0.0705], ["C", 0.5, 0.6667, 0.0705], ["C", 0.5, 0.1667, 0.0705], ["C", 0.6667, 0.5, 0.0705], ["C", 0.8333, 0.8333, 0.0705], ["C", 0.6667, 1.0, 0.0705], ["C", 0.8333, 0.3333, 0.0705], ["C", 0.0, 0.6667, 0.0705], ["C", 0.0, 0.1667, 0.0705], ["Si", 0.1667, 0.5, 0.113], ["Si", 0.3333, 0.8333, 0.113], ["Si", 0.1667, 1.0, 0.113], ["Si", 0.3333, 0.3333, 0.113], ["Si", 0.5, 0.6667, 0.113], ["Si", 0.5, 0.1667, 0.113], ["Si", 0.6667, 0.5, 0.113], ["Si", 0.8333, 0.8333, 0.113], ["Si", 0.6667, 1.0, 0.113], ["Si", 0.8333, 0.3333, 0.113], ["Si", 0.0, 0.6667, 0.113], ["Si", 0.0, 0.1667, 0.113], ["C", 0.1667, 0.6667, 0.1272], ["C", 0.3333, 0.0, 0.1272], ["C", 0.1667, 0.1667, 0.1272], ["C", 0.3333, 0.5, 0.1272], ["C", 0.5, 0.8333, 0.1272], ["C", 0.5, 0.3333, 0.1272], ["C", 0.6667, 0.6667, 0.1272], ["C", 0.8333, 0.0, 0.1272], ["C", 0.6667, 0.1667, 0.1272], ["C", 0.8333, 0.5, 0.1272], ["C", 0.0, 0.8333, 0.1272], ["C", 0.0, 0.3333, 0.1272], ["Si", 0.1667, 0.6667, 0.1695], ["Si", 0.3333, 0.0, 0.1695], ["Si", 0.1667, 0.1667, 0.1695], ["Si", 0.3333, 0.5, 0.1695], ["Si", 0.5, 0.8333, 0.1695], ["Si", 0.5, 0.3333, 0.1695], ["Si", 0.6667, 0.6667, 0.1695], ["Si", 0.8333, 0.0, 0.1695], ["Si", 0.6667, 0.1667, 0.1695], ["Si", 0.8333, 0.5, 0.1695], ["Si", 0.0, 0.8333, 0.1695], ["Si", 0.0, 0.3333, 0.1695], ["C", 1.0, 0.5, 0.1835], ["C", 0.1667, 0.8333, 0.1835], ["C", 0.0, 0.0, 0.1835], ["C", 0.1667, 0.3333, 0.1835], ["C", 0.3333, 0.6667, 0.1835], ["C", 0.3333, 0.1667, 0.1835], ["C", 0.5, 0.5, 0.1835], ["C", 0.6667, 0.8333, 0.1835], ["C", 0.5, 1.0, 0.1835], ["C", 0.6667, 0.3333, 0.1835], ["C", 0.8333, 0.6667, 0.1835], ["C", 0.8333, 0.1667, 0.1835], ["Si", 1.0, 0.5, 0.226], ["Si", 0.1667, 0.8333, 0.226], ["Si", 0.0, 0.0, 0.226], ["Si", 0.1667, 0.3333, 0.226], ["Si", 0.3333, 0.6667, 0.226], ["Si", 0.3333, 0.1667, 0.226], ["Si", 0.5, 0.5, 0.226], ["Si", 0.6667, 0.8333, 0.226], ["Si", 0.5, 1.0, 0.226], ["Si", 0.6667, 0.3333, 0.226], ["Si", 0.8333, 0.6667, 0.226], ["Si", 0.8333, 0.1667, 0.226], ["C", 0.1667, 0.6667, 0.2402], ["C", 0.3333, 0.0, 0.2402], ["C", 0.1667, 0.1667, 0.2402], ["C", 0.3333, 0.5, 0.2402], ["C", 0.5, 0.8333, 0.2402], ["C", 0.5, 0.3333, 0.2402], ["C", 0.6667, 0.6667, 0.2402], ["C", 0.8333, 0.0, 0.2402], ["C", 0.6667, 0.1667, 0.2402], ["C", 0.8333, 0.5, 0.2402], ["C", 0.0, 0.8333, 0.2402], ["C", 0.0, 0.3333, 0.2402], ["H", 0.1667, 0.6667, 0.2642], ["H", 0.3333, 0.0, 0.2642], ["H", 0.1667, 0.1667, 0.2642], ["H", 0.3333, 0.5, 0.2642], ["H", 0.5, 0.8333, 0.2642], ["H", 0.5, 0.3333, 0.2642], ["H", 0.6667, 0.6667, 0.2642], ["H", 0.8333, 0.0, 0.2642], ["H", 0.6667, 0.1667, 0.2642], ["H", 0.8333, 0.5, 0.2642], ["H", 0.0, 0.8333, 0.2642], ["H", 0.0, 0.3333, 0.2642], ["N", 0.8806, 0.7106, 0.6543], ["O", 0.8651, 0.3771, 0.7213], ["O", 0.4071, 0.5738, 0.9157], ["N", 0.7848, 0.5832, 0.7944], ["O", 0.7585, 0.0935, 0.963], ["O", 0.8251, 0.0659, 0.8695], ["Si", 0.8988, 0.1051, 0.7421], ["N", 0.1475, 0.8391, 0.9631], ["N", 0.1123, 0.4626, 0.9112], ["N", 0.0139, 0.9999, 0.9621], ["Si", 0.544, 0.7275, 0.8256], ["N", 0.8006, 0.6498, 0.856], ["Si", 0.8385, 0.6683, 0.8915], ["O", 0.4617, 0.1116, 0.8076], ["N", 0.9958, 0.2857, 0.7556], ["Si", 0.7061, 0.3646, 0.7158], ["Si", 0.5682, 0.9266, 0.7321], ["O", 0.6144, 0.8069, 0.6526], ["Si", 0.9563, 0.4136, 0.8968], ["Si", 0.8296, 0.9999, 0.8067], ["Si", 0.1618, 0.579, 0.9386], ["O", 0.3375, 0.3223, 0.7031], ["O", 0.5575, 0.5796, 0.8171], ["N", 0.0145, 0.143, 0.7115], ["O", 0.4345, 0.3521, 0.7912], ["O", 0.7438, 0.5065, 0.6964], ["N", 0.2054, 0.352, 0.6546], ["N", 0.9109, 0.6426, 0.7454], ["O", 0.1689, 0.8804, 0.6501], ["Si", 0.4866, 0.614, 0.7346], ["O", 0.9124, 0.9279, 0.8241], ["O", 0.0145, 0.5281, 0.9616], ["O", 0.3816, 0.1802, 0.6523], ["N", 0.9812, 0.8119, 0.9112], ["O", 0.2861, 0.6052, 0.965], ["O", 0.6373, 0.6265, 0.7451], ["Si", 0.6196, 0.9612, 0.9457], ["Si", 0.7041, 0.5446, 0.8282], ["Si", 0.5387, 0.199, 0.8394], ["O", 0.6477, 0.3845, 0.7481], ["O", 0.2512, 0.7384, 0.9233], ["O", 0.3369, 0.8343, 0.7884], ["Si", 0.2962, 0.8896, 0.9395], ["O", 0.5486, 0.0339, 0.7549], ["Ti", 0.9868, 0.6399, 0.7863], ["N", 0.1452, 0.5791, 0.7599], ["O", 0.5006, 0.8821, 0.6978], ["O", 0.4786, 0.4612, 0.8706], ["Si", 0.3823, 0.4705, 0.7954], ["Si", 0.5297, 0.184, 0.665], ["O", 0.4955, 0.4827, 0.6506], ["Si", 0.0622, 0.9288, 0.8277], ["Ti", 0.9294, 0.6666, 0.7039], ["Si", 0.5233, 0.6132, 0.8882], ["O", 0.176, 0.1791, 0.7595], ["O", 0.8804, 0.5332, 0.9032], ["Si", 0.6645, 0.6672, 0.9473], ["Si", 0.1323, 0.9577, 0.8965], ["O", 0.2169, 0.3829, 0.808], ["N", 0.4455, 0.5991, 0.6966], ["Si", 0.1436, 0.5657, 0.6778], ["Ti", 0.7343, 0.3791, 0.9278], ["O", 0.2853, 0.9816, 0.9113], ["Si", 0.0197, 0.8718, 0.6644], ["Ti", 0.0219, 0.2368, 0.6763], ["Ti", 0.6336, 0.9504, 0.8678], ["Ti", 0.0355, 0.3576, 0.7976], ["Si", 0.1687, 0.1471, 0.946], ["N", 0.8898, 0.1809, 0.8156], ["O", 0.646, 0.817, 0.9617], ["O", 0.107, 0.6694, 0.6967], ["O", 0.5949, 0.3252, 0.9015], ["N", 0.5217, 0.7312, 0.8633], ["O", 0.6619, 0.3293, 0.965], ["O", 0.3117, 0.0365, 0.7609], ["N", 0.2058, 0.3188, 0.959], ["O", 0.8611, 0.1795, 0.6523], ["O", 0.8202, 0.283, 0.9167], ["Si", 0.4518, 0.3146, 0.8869], ["O", 0.029, 0.4986, 0.6507], ["O", 0.6099, 0.936, 0.9109], ["O", 0.8709, 0.0013, 0.771], ["O", 0.5146, 0.0347, 0.6508], ["O", 0.1302, 0.0981, 0.9107], ["O", 0.1842, 0.0892, 0.8172], ["O", 0.5795, 0.2134, 0.6999], ["O", 0.3921, 0.6408, 0.8013], ["O", 0.9244, 0.3585, 0.8625], ["O", 0.9771, 0.4834, 0.8073], ["O", 0.6651, 0.322, 0.6489], ["Ti", 0.2966, 0.1641, 0.7857], ["O", 0.3633, 0.3135, 0.9171], ["Si", 0.9895, 0.8327, 0.9492], ["Si", 0.3208, 0.6931, 0.7711], ["N", 0.4641, 0.9576, 0.9596], ["O", 0.0143, 0.8672, 0.7004], ["O", 0.3575, 0.4828, 0.7556], ["O", 0.7404, 0.0189, 0.7256], ["N", 0.4738, 0.7574, 0.7481], ["Si", 0.3685, 0.4332, 0.6755], ["Si", 0.7343, 0.5574, 0.7583], ["Si", 0.363, 0.4387, 0.9389], ["O", 0.6372, 0.3703, 0.8334], ["O", 0.3072, 0.1425, 0.9635], ["O", 0.0148, 0.0154, 0.651], ["N", 0.8247, 0.6947, 0.9633], ["N", 0.6539, 0.9001, 0.818], ["N", 0.121, 0.431, 0.7023], ["Si", 0.8234, 0.1974, 0.8492], ["O", 0.4081, 0.1877, 0.8619], ["N", 0.6377, 0.1271, 0.8531], ["Ti", 0.194, 0.2928, 0.7303], ["O", 0.1163, 0.9285, 0.8616], ["Si", 0.4836, 0.7518, 0.6768], ["Si", 0.4212, 0.0017, 0.7785], ["Si", 0.0314, 0.4388, 0.7352], ["N", 0.5139, 0.5197, 0.9625], ["N", 0.6813, 0.6565, 0.9097], ["O", 0.3194, 0.6747, 0.6561], ["O", 0.0711, 0.8056, 0.8083]]}, "definitions": "The barrier for holes is the channel's valence edge less the insulator's, and that for electrons is the insulator's conduction edge less the channel's. By our own rule, the glass's valence edge passes over one filled level for every 20 anions, which in oxides usually puts it 0.2 to 0.7 eV under the highest, and with nitrogen can put it further. Its conduction edge passes over up to as many empty levels that are spread over fewer than ten atoms.", "run_times": ["r²SCAN and HSE06 on the channel's crystal (8 atoms): 8 s on 16 vCPUs (Intel Xeon).", "melt, quench and vibrations of the glass with PET-MAD, 6 runs (123 atoms): 1,747 to 1,955 s each on 4 vCPUs (AMD EPYC).", "r²SCAN relaxation of the glass in the DFT code, 6 runs (123 atoms): 165 to 798 s each on 16 vCPUs (Intel Xeon).", "levels of the glass in the DFT code, once with HSE06 and twice with dielectric-dependent PBE0, 6 runs (123 atoms): 426 to 1,666 s each on 16 vCPUs (Intel Xeon).", "melt and quench of the insulator on the channel with PET-MAD, 10 runs (288 atoms): 859 to 1,303 s each on 16 vCPUs (AMD EPYC, Intel Xeon).", "r²SCAN relaxation of the stack in the DFT code, 10 runs (384 atoms): 230 to 464 s each on 16 vCPUs (Intel Xeon)."]}